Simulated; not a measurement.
{"formula": "Tl3Bi2Cl6F3", "space_group": "P321", "property": "orbital make-up of the electronic states", "method": {"name": "r²SCAN+rVV10, with Löwdin's projections of the states", "program": "our DFT code", "known_error": "In our tests on 61 crystals, our DFT code and VASP agreed within 0.05 eV on a centre and 1 point on a share nine times in ten, but another choice of orbitals often changes a share by 10 to 60% of itself, and typically moves a centre by 0.1 eV, or by 0.3 for an early metal's d and 0.7 for a metal's p."}, "notes": ["Our DFT code projects the states on free atoms' orbitals, made orthogonal by Löwdin's method, and our own script averages over energy, so counts and shares are approximate.", "A shell's centre is the mean energy of the middle 80% of its filled states, over all its element's atoms, and its marks are the means around their 10% and 90% points. Its count includes its share of the bonds, so a formally empty shell has one too.", "What a shell has below the lowest energy that is counted, as in the 2s bands of N, O and F, is left out, so its count can be short.", "Energies are from the valence-band top, and states are counted down to −12 eV, or −17 for Tl 6s and Bi 6s. A shell may have gaps between its marks, so its centre is a mean and needn't be a level. Weight in a distant band can pull a mark far out, and the centre too.", "The shares of the highest filled and the lowest empty state are means over any states that are degenerate with them. Those within 0.3 eV can differ, since a flatter band nearby can outweigh that state.", "The rest of the states lies in shells that aren't named, such as most elements' outer s, or in no orbital, as between the atoms.", "These states are calculated without spin–orbit coupling, which would split Bi 6p and Tl 6p.", "The remaining notes are on the crystal's structure and ground state.", "Without spin–orbit coupling, the gap in r²SCAN+rVV10 of a compound of Pb, Bi or Po can be far wider than the real one, as it is in PbTe and Bi₂Te₃.", "With spin–orbit coupling a gap in r²SCAN+rVV10 is usually too narrow, so it needn't be nearer the real one than the gap without."], "values": {"filled_shells": {"Tl 6s": {"electrons_per_atom": 2.0, "centre_eV": -2.97, "lower_mark_eV": -4.5, "upper_mark_eV": -0.5}, "Tl 6p": {"electrons_per_atom": 0.5, "centre_eV": -2.22, "lower_mark_eV": -3.8, "upper_mark_eV": -1.1}, "Bi 6s": {"electrons_per_atom": 1.9, "centre_eV": -8.35, "lower_mark_eV": -11.8, "upper_mark_eV": -0.8}, "Bi 6p": {"electrons_per_atom": 1.3, "centre_eV": -3.61, "lower_mark_eV": -4.9, "upper_mark_eV": -1.2}, "Cl 3p": {"electrons_per_atom": 5.4, "centre_eV": -1.63, "lower_mark_eV": -3.6, "upper_mark_eV": -0.6}, "F 2p": {"electrons_per_atom": 5.6, "centre_eV": -3.44, "lower_mark_eV": -4.8, "upper_mark_eV": -1.8}}, "shares_within_0.3_eV_of_the_valence_band_top_percent": {"Cl 3p": 58, "F 2p": 17, "Bi 6s": 14, "Tl 6s": 7, "Bi 6p": 3, "Tl 6p": 1, "the rest": 1}, "shares_within_0.3_eV_of_the_conduction_band_bottom_percent": {"Bi 6p": 39, "Tl 6p": 34, "Cl 3p": 14, "Bi 6s": 3, "F 2p": 2, "Tl 6s": 1, "the rest": 7}, "shares_of_the_highest_filled_state_percent": {"Cl 3p": 51, "F 2p": 26, "Bi 6s": 21, "Bi 6p": 2}, "shares_of_the_lowest_empty_state_percent": {"Tl 6p": 43, "Bi 6p": 32, "Cl 3p": 12, "Bi 6s": 4, "F 2p": 1, "the rest": 7}}, "structure": {"cell": {"a": 7.098, "c": 8.382}, "sites": [["Tl", "1a", 0, 0, 0], ["Tl", "2d", "1/3", "2/3", 0.3906], ["Bi", "2d", "1/3", "2/3", 0.8806], ["Cl", "6g", 0.1177, 0.7828, 0.6887], ["F", "3e", 0.4188, 0, 0]], "relaxed_in": "r²SCAN+rVV10", "starting_structure": "a calculated one, made by putting other elements into a structure from the Materials Project or the Crystallography Open Database and relaxing it with the learned potential PET-OMat"}, "ground_state": {"method": "r²SCAN+rVV10", "program": "our DFT code", "energy_above_hull_meV_per_atom": 80, "magnetic_order": "none"}, "run_times": {"this_property": ["Our DFT code, r²SCAN+rVV10 single point with density of states (14 atoms, 48 k-points, 567-point k-mesh for the density of states): 48 s on 16 vCPUs (Intel Xeon)."]}}